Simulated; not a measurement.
{"film": "amorphous Zr₂Al₂O₇", "guest": "Cu", "charge": "+1", "method": "Plane-wave PAW DFT in our DFT code, at Γ, in fixed periodic cells with one added atom of the guest. Many starts were proposed by a learned potential, and r²SCAN found every structure here, with a cutoff of 330 eV, coarse grids and a held total spin. Energies are single points at those structures, with a free spin and the program's search for lower electronic states, in r²SCAN, r²SCAN+rVV10 and PBEsol at 570 eV, and in HSE06 and DD-PBE0 at 510 eV. (The cutoffs are smooth, and the program's warnings quote their upper ends, 10% higher.) Another method may prefer another site, spin or path than r²SCAN's. DD-PBE0 is PBE0 with 1/ε∞ of exact exchange, here 0.26. A full shell with a wide gap was tested for a magnetic state only in r²SCAN. There is no spin–orbit coupling, and no thermal or zero-point term. A cell's highest filled and lowest empty Kohn–Sham levels are given where they lie at the guest, shifted for its images, which can put them outside the gap.", "cells": "The film is modelled by 6 periodic cells, with no surface, which were chosen from 8 for a low energy and a wide gap. First the learned potential PET-MAD-S 1.6 quenched them from the melt at a median rate of about 60 K/ps, with springs to keep hot anions from pairing. r²SCAN, in an earlier build of our DFT code, then aged each by keeping whichever of over 100 local disturbances lowered it, and r²SCAN+rVV10 relaxed it to zero stress. This record uses 2 of them.", "check_against_measurements": "This film and charge haven't been checked. In the method's main check, which it missed, singly charged ions' barriers in SiO₂ and As₂Se₃ were about a quarter too low. Six looser comparisons were from 56% too low to 31% too high, and four disputed or doubtful measurements were missed by factors of 2 to 9.", "known_errors": "Cells' barriers scatter by a median 21% of their mean. A missed chain leaves a barrier too high, and a missed site too low. Searched twice as hard from another seed, 11 barriers under 2.8 eV moved by a mean of 7% (37% at worst). Higher ones are usually too high: 11 moved by a mean of 12% (39% at worst), mostly downwards. The RPA, at r²SCAN's structures, differed from 113 full shells' barriers by a mean of 4%, and VASP's r²SCAN from 14 barriers by 1%. In cells four times as large, 9 barriers at charge +1 moved by a mean of 1.4%, and 3 other saddles weren't found again. Real films have rarer and deeper traps, and other defects, than a few small cells do.", "film_alone": {"atoms_in_a_cell": {"Al": 20, "O": 70, "Zr": 20}, "density_g_per_cm3": 4.74, "r²SCAN_permittivity_at_Γ_as_a_median_of_three_cells": {"static": 15.85, "optical": 3.91}, "gap_at_Γ_eV": {"r²SCAN": 4.27, "r²SCAN+rVV10": 4.26, "PBEsol": 3.74, "HSE06": 5.4, "DD-PBE0": 6.26}}, "definitions": "A cell's barrier is the highest top on the lowest chain of hops found that takes the guest from its lowest site to a site at least 10 Å away, and counts from the lowest site. The search, in r²SCAN, pulled the guest from the low sites in many directions, ran elastic bands between some of them, converged the saddles that mattered, and relaxed to both sides of each. The other methods were run only at the first site and r²SCAN's one or two highest tops, so they can miss their own highest. It's that atom's own barrier, with no field and no other defect. The charge is the whole cell's, and the barrier has no correction for its images. The film's strain energy is that of its atoms as they stand, with the guest taken away, over the untouched film. Its lasting change compares the last site with the first, each emptied and relaxed. Two of the film's atoms count as bonded up to 0.33 Å over their covalent radii's sum, unless both are Si, Ge, B or P and they share two or more N, O or C neighbours. A bond is listed as broken or made only if their distance also changes by over 0.5 Å, and a metal's contacts with metals, Si or Ge aren't listed.", "this_charge's_mean_energy_over_the_stablest_at_mid-gap_eV": {"r²SCAN": 0.0, "HSE06": 0.0}, "mean_barrier_eV": {"r²SCAN": 1.49, "r²SCAN+rVV10": 1.51, "PBEsol": 1.38, "HSE06": 1.39, "DD-PBE0": 1.39}, "methods_spread_percent_of_r²SCAN's": 9, "methods_agree_on_the_cells'_order": true, "rates": {"about": "log₁₀ of the rate a second of such a move, from each method's mean barrier, with an assumed prefactor of 10¹³ a second, no field, and the film and the charge unchanged. An error of 0.2 eV is 1.5 powers of ten at 400 °C.", "100 °C": {"r²SCAN": -7.1, "r²SCAN+rVV10": -7.4, "PBEsol": -5.6, "HSE06": -5.8, "DD-PBE0": -5.8, "r²SCAN's_slowest_and_fastest_cells": [-8.3, -6.0]}, "400 °C": {"r²SCAN": 1.8, "r²SCAN+rVV10": 1.7, "PBEsol": 2.7, "HSE06": 2.6, "DD-PBE0": 2.6, "r²SCAN's_slowest_and_fastest_cells": [1.2, 2.5]}}, "by_cell": {"cell 1": {"search": "215 pulls and 17 bands met 70 sites and 23 converged saddles, in 6,263 force calls, of which the last 3,788 gained little or nothing.", "barrier_eV": {"r²SCAN": 1.58, "r²SCAN+rVV10": 1.61, "PBEsol": 1.45, "HSE06": 1.5, "DD-PBE0": 1.51, "RPA on r²SCAN's orbitals, at Γ only, with a screening cutoff of 400 eV": 1.56}, "r²SCAN": {"lowest_site": {"film's_bonds_changed": "none", "neighbours_Å": "O 1.89, O 1.93, O 2.00, O 2.50, Zr 2.79", "guest's_Bader_charge_e": 0.68, "cell's_moment_μB": 0, "highest_filled_level": {"over_the_film's_valence_edge_eV": 1.16, "share_on_the_guest": 0.65}, "film's_strain_energy_eV": 0.79, "atoms_within_3.6_Å_of_the_guest_xyz": "O -1.68 0.69 0.52; O 1.71 -0.90 0.05; O 0.17 1.28 -1.53; O 0.34 0.17 2.47; Al 1.43 -1.08 1.81; O -0.65 -2.54 -0.86; Zr -1.86 1.51 -1.37; Zr -1.57 -1.27 1.92; O 0.35 -1.10 -2.58; O 2.40 1.72 -0.11; Al 1.16 -2.33 -1.41; O 0.29 -2.36 1.84; Al -1.50 -1.68 -2.26; O 0.29 2.94 1.27; Al 0.88 1.90 2.56; Zr 0.91 3.10 -0.82; O -2.51 -0.14 -2.35; Zr 1.14 0.62 -3.34"}, "highest_top": {"distance_from_the_lowest_site_Å": 9.7, "film's_bonds_changed_since_then": {"broken": {"Al–O": 1, "Zr–O": 1}}, "neighbours_Å": "O 1.89, O 2.00, O 2.06, O 2.27, Al 2.38, O 2.43, Al 2.44", "guest's_Bader_charge_e": 0.59, "cell's_moment_μB": 0, "highest_filled_level": {"over_the_film's_valence_edge_eV": 0.62, "share_on_the_guest": 0.63}, "film's_strain_energy_eV": 1.16, "atoms_within_3.6_Å_of_the_guest_xyz": "O -0.19 -1.65 0.91; O -0.77 -0.24 -1.83; O 1.66 0.80 -0.92; O -2.19 0.50 0.32; Al 0.33 1.12 -2.08; O -0.40 1.64 1.75; Al 2.07 0.92 0.92; Zr -0.38 -0.32 2.52; O -0.79 2.26 -1.36; Zr -1.55 -2.12 -0.93; O 1.68 0.13 2.45; O 0.56 -2.72 -1.32; Zr -2.65 0.91 -1.83; Zr 1.18 -3.22 0.52; Al -3.19 -0.56 1.32; Zr -2.20 2.55 0.98; O 3.48 -0.04 0.54; O -2.74 -2.11 0.74"}, "hops": [{"top_eV": 1.1, "neighbours_at_the_top_Å": "O 1.93, O 2.13, O 2.17, O 2.18, O 2.30, O 2.42, Zr 2.51, Al 2.54", "next_site_eV": 0.56, "neighbours_there_Å": "O 1.86, O 2.02, O 2.09, O 2.18, Zr 2.70", "guest_moves_Å": 5.1, "film's_largest_move_Å": 0.2, "lesser_sites_passed": 2}, {"top_eV": 1.43, "neighbours_at_the_top_Å": "O 1.78, O 1.79, O 2.40, O 2.56, Zr 2.63", "next_site_eV": 0.55, "neighbours_there_Å": "O 1.88, O 1.91, O 2.14, O 2.33, O 2.36, Zr 2.80", "guest_moves_Å": 2.7, "film's_largest_move_Å": 0.3}, {"top_eV": 1.55, "neighbours_at_the_top_Å": "O 1.96, O 2.01, O 2.01, O 2.29, Zr 2.51, Zr 2.55", "next_site_eV": 0.1, "neighbours_there_Å": "O 1.84, O 1.87, O 2.19", "guest_moves_Å": 4.0, "film's_largest_move_Å": 0.6, "lesser_sites_passed": 2}, {"top_eV": 1.58, "neighbours_at_the_top_Å": "O 1.89, O 2.00, O 2.06, O 2.27, Al 2.38, O 2.43, Al 2.44", "next_site_eV": 1.24, "neighbours_there_Å": "O 1.91, O 2.09, O 2.19, O 2.26, Al 2.33, O 2.37, Al 2.48", "guest_moves_Å": 5.4, "film's_largest_move_Å": 0.6, "lesser_sites_passed": 3}], "film's_bonds_changed_at_the_end": "none", "lasting_change_in_the_film_eV": 0.0}}, "cell 2": {"search": "723 pulls and 20 bands met 165 sites and 62 converged saddles, in 17,944 force calls, of which the last 3,454 gained little or nothing.", "barrier_eV": {"r²SCAN": 1.41, "r²SCAN+rVV10": 1.42, "PBEsol": 1.32, "HSE06": 1.28, "DD-PBE0": 1.28}, "r²SCAN": {"lowest_site": {"film's_bonds_changed": {"broken": {"Al–O": 6, "Zr–O": 3}, "made": {"Al–O": 6, "Zr–O": 2}}, "neighbours_Å": "O 1.85, O 1.95, O 2.00, O 2.55", "guest's_Bader_charge_e": 0.75, "cell's_moment_μB": 0, "highest_filled_level": {"over_the_film's_valence_edge_eV": 1.21, "share_on_the_guest": 0.63}, "film's_strain_energy_eV": 0.77, "atoms_within_3.6_Å_of_the_guest_xyz": "O -0.65 -1.72 -0.20; O 0.76 1.61 -0.80; O -0.74 1.14 1.46; O 0.05 -0.07 -2.54; Zr 0.96 -1.91 -1.52; Al 0.01 2.60 0.80; O 1.92 -2.36 0.43; O -2.53 1.15 -1.34; Zr -1.49 -0.10 2.74; Zr -0.91 2.15 -2.15; O 0.11 -1.44 2.88; O 2.57 -0.63 -1.97; Al 1.66 0.80 -2.74; O 3.30 1.05 0.33; O 1.76 2.77 1.18; O -0.93 3.43 -0.45"}, "highest_top": {"distance_from_the_lowest_site_Å": 5.4, "film's_bonds_changed_since_then": {"broken": {"Zr–O": 1}}, "neighbours_Å": "O 1.91, O 1.93, O 2.32, Al 2.51", "guest's_Bader_charge_e": 0.64, "cell's_moment_μB": 0, "highest_filled_level": {"over_the_film's_valence_edge_eV": 0.67, "share_on_the_guest": 0.71}, "film's_strain_energy_eV": 0.49, "atoms_within_3.6_Å_of_the_guest_xyz": "O 1.56 -0.88 0.64; O -1.07 -0.87 -1.36; O 0.68 1.91 -1.12; Al -1.62 1.17 1.52; O -2.00 -0.61 1.53; Zr -0.05 0.57 -2.64; O -2.40 1.24 -0.12; O -0.24 0.81 2.61; Al 2.64 -0.65 -0.76; O 1.66 -0.75 -2.23; Zr -0.52 -2.89 -0.89; Zr 1.73 0.17 2.57; Zr -3.04 -0.78 -0.30; O -0.29 -2.97 1.15; O -0.84 2.87 1.13; Al 1.45 -2.68 1.31; O 3.25 0.97 -0.62"}, "hops": [{"top_eV": 1.41, "neighbours_at_the_top_Å": "O 1.91, O 1.93, O 2.32, Al 2.51", "next_site_eV": 1.0, "neighbours_there_Å": "O 1.89, O 1.90, O 2.16, O 2.16, O 2.48, Zr 2.72", "guest_moves_Å": 5.9, "film's_largest_move_Å": 0.4, "lesser_sites_passed": 4}, {"top_eV": 1.34, "neighbours_at_the_top_Å": "O 1.86, O 1.96, O 2.13, O 2.26, O 2.51", "next_site_eV": 0.32, "neighbours_there_Å": "O 1.92, O 1.92, O 2.33, O 2.40, O 2.54", "guest_moves_Å": 2.5, "film's_largest_move_Å": 1.2, "lesser_sites_passed": 2}, {"top_eV": 1.31, "neighbours_at_the_top_Å": "O 2.03, O 2.04, O 2.27, O 2.29, Al 2.40, Al 2.50", "next_site_eV": 0.6, "neighbours_there_Å": "O 1.91, O 1.93, O 2.15, O 2.29", "guest_moves_Å": 4.9, "film's_largest_move_Å": 0.8, "lesser_sites_passed": 3}, {"top_eV": 1.22, "neighbours_at_the_top_Å": "O 1.85, O 1.86, O 2.15, O 2.42", "next_site_eV": 0.59, "neighbours_there_Å": "O 2.05, O 2.10, O 2.10, O 2.43, O 2.58, Zr 2.88", "guest_moves_Å": 3.9, "film's_largest_move_Å": 0.2}], "film's_bonds_changed_at_the_end": {"broken": {"Al–O": 2, "Zr–O": 4}, "made": {"Zr–O": 4}}, "lasting_change_in_the_film_eV": -0.04}}}, "run_times": ["further relaxations at one charge, in r²SCAN at the searches' cutoff, in our DFT code, 2 runs (111 atoms): 58 to 61 s each on one H200.", "a stretch of the search for hops, in r²SCAN at the searches' cutoff, in our DFT code, 2 runs (111 atoms): 680 to 1,918 s each on one H200.", "bands that could complete a lower chain, in r²SCAN at the searches' cutoff, in our DFT code (111 atoms): 33 s on one H100.", "single points in r²SCAN, with the search for lower states, in our DFT code, 8 runs (110 to 111 atoms): 73 to 688 s each on 8 vCPUs (AMD EPYC).", "single points in r²SCAN, then r²SCAN+rVV10, then PBEsol, with the search for lower states, in our DFT code, 6 runs (111 atoms): 114 to 206 s each on 8 vCPUs (AMD EPYC).", "single points in HSE06, then DD-PBE0, with the search for lower states, in our DFT code, 6 runs (111 atoms): 14 to 16 s each on one H200.", "relaxations of the film with the guest taken out, in r²SCAN at the searches' cutoff, in our DFT code, 2 runs (110 atoms): 148 to 167 s each on 4 vCPUs (AMD EPYC).", "single point with r²SCAN, then the RPA, in our DFT code, 3 runs (111 atoms): 30 to 36 s each on one H200."]}